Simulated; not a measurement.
{"formula": "BaSrCe2O6", "space_group": "P2_1/m", "property": "refractive index and optical absorption", "method": {"name": "r²SCAN by independent particles, moved to HSE06's gap, without excitons, local fields, phonons or spin–orbit coupling", "program": "dft", "known_error": "In our tests on 54 crystals with direct gaps over 1.2 eV, it missed the refractive index measured below the gap by 3% on average, while Abbe numbers were about a quarter too high, and absorption near the edge was often only half the measured."}, "notes": ["r²SCAN misplaces the f levels of Ce, so the transitions from or to them are unreliable.", "The onsets share the error of HSE06's gap. In our three tests on gaps that end in an empty f level, HSE06 without spin–orbit coupling lay 0 to 1.1 eV above the measured optical gap.", "The remaining notes are on the crystal's structure and ground state.", "The gap in r²SCAN is typically 20 to 30% too narrow, by our tests."], "caution": "Some of these results are doubtful; see the notes after them.", "structure": {"cell": {"a": 6.132, "b": 8.716, "c": 6.204, "beta": 89.9}, "sites": [["Ba", "2e", 0.0078, 0.25, 0.534], ["Sr", "2e", 0.4895, 0.25, 0.0392], ["Ce", "2a", 0, 0, 0], ["Ce", "2d", 0.5, 0, 0.5], ["O", "2e", 0.5803, 0.25, 0.4513], ["O", "2e", 0.8986, 0.25, 0.9853], ["O", "4f", 0.2101, 0.0426, 0.29], ["O", "4f", 0.2946, 0.0555, 0.7952]], "relaxed_in": "r²SCAN", "starting_structure": "a calculated one from the Materials Project"}, "values": {"refractive_index_at_long_wavelengths": 2.04, "electronic_permittivity": 4.18, "refractive_index_at_589_nm": 2.1, "refractive_index_at_589_nm_by_polarisation": {"along b": 2.09, "at 23° from c": 2.1, "at 23° from a": 2.11}, "birefringence_at_long_wavelengths": 0.021, "birefringence_at_589_nm": 0.022, "abbe_number": 25, "onset_of_direct_absorption_at_1_per_μm_eV": 4.42, "onset_above_band_gap_eV": 0.25, "onset_of_direct_absorption_at_10_per_μm_eV": 4.61, "direct_absorption_at_589_nm_per_μm": 0, "efficiency_of_an_ideal_solar_cell_0.5_μm_thick_by_direct_absorption_percent": 0.0}, "ground_state": {"method": "r²SCAN", "program": "dft", "energy_above_hull_meV_per_atom": 21, "magnetic_order": "none"}, "notes_on_the_results": {"notes": ["Every transition is moved up by 1.63 eV, which makes the least direct gap 4.17 eV, as in HSE06. That is also its band gap.", "The transition across r²SCAN's least direct gap, at Γ, is forbidden or nearly so: its Kane energy 2|p|²/m is under 0.01 eV. The first transition at that point whose mean Kane energy is 1 eV or more lies 1.82 eV higher.", "The polarisations' onsets lie close together: their spread, from where one reaches 1 per μm to where all do, is 0.05 eV.", "Up to 11 eV, the mean ε₂, smoothed by 0.1 eV, has peaks of 5.1 at 5.9 eV and 5.2 at 9.2 eV.", "Spin–orbit coupling, which is left out, narrows the least direct gap by 0.27 eV, and may move the onsets by as much.", "The remaining notes are on the crystal's structure and ground state.", "Learned potentials relaxed some other structures of this formula and put them higher, and DFT didn't calculate them, so one may still be lower."]}, "run_times": {"this_property": ["HSE06 single point with band energies (20 atoms, 36 k-points, bands at 8 k-points): 2.6 min on 16 vCPUs (AMD EPYC).", "r²SCAN single point with independent-particle optics (20 atoms, 60 k-points, 216 bands, k·p interpolation between the k-points): 4.3 min on 4 vCPUs (Intel Xeon).", "r²SCAN single point with independent-particle optics (20 atoms, 60 k-points, 1 k-point for the optics, 102 empty bands): 91 s on 4 vCPUs (Intel Xeon).", "Together these used 66 vCPU-minutes."]}}